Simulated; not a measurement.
{"formula": "LiP2", "space_group": "P2_1/c", "property": "spin–orbit splittings at the band edges", "method": {"name": "r²SCAN with spin–orbit coupling", "program": "dft", "known_error": "In our tests on 11 semiconductors with no atom heavier than tellurium, r²SCAN's split-off energies were typically 5% under the measured ones (in Carrier and Wei, arXiv:cond-mat/0403409), while its gaps are usually too narrow, and its spin splittings have had only one test against measurement (Sakano et al., arXiv:1205.3005)."}, "notes": ["The bands, and so the gap, were made self-consistent with spin–orbit coupling, with no atom moved.", "The crystal has an inversion, which with time reversal keeps every level twofold, so no band's spins are split.", "Coordinates of k are in the reciprocal axes of the conventional cell.", "The remaining notes are on the crystal's structure and ground state.", "The gap in r²SCAN is typically 20 to 30% too narrow, by our tests."], "caution": "The crystal's structure or ground state is in some doubt; see the notes after the results.", "values": {"r²SCAN_gap_without_the_coupling_eV": 1.34, "r²SCAN_gap_with_the_coupling_eV": 1.34, "valence_top_at": "near k = (0, 0.34, 0)", "conduction_bottom_at": "near k = (0.01, 0, 0.23)", "valence_spin_splitting_meV": 0, "valence_spin_splitting_coefficient_α_eV_Å": 0, "conduction_spin_splitting_meV": 0, "conduction_spin_splitting_coefficient_α_eV_Å": 0}, "structure": {"cell": {"a": 6.128, "b": 5.11, "c": 7.771, "beta": 113.75}, "sites": [["Li", "4e", 0.1472, 0.0465, 0.4059], ["P", "4e", 0.273, 0.7393, 0.6949], ["P", "4e", 0.409, 0.0886, 0.0861]], "relaxed_in": "r²SCAN", "starting_structure": "a guess, made by putting other elements into another crystal's structure, and relaxing or resizing it with learned potentials"}, "ground_state": {"method": "r²SCAN", "program": "dft", "energy_above_hull_meV_per_atom": 0, "magnetic_order": "none"}, "notes_on_the_results": {"notes": ["Without the coupling, neither edge is a threefold level that lies clear of the other bands, so no split-off energy is given.", "The remaining notes are on the crystal's structure and ground state.", "Learned potentials relaxed some other structures of this formula and put them higher, and DFT didn't calculate them, so one may still be lower."]}, "run_times": {"this_property": ["r²SCAN+SOC single point with band energies (12 atoms, 48 k-points, with a search for the band edges over many further k-points): 18 s on 16 vCPUs (Intel Xeon)."]}}